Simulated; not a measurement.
{"formula": "Ca8Au3As2", "space_group": "Cmmm", "property": "electric field gradients and quadrupole couplings", "method": {"name": "r²SCAN", "program": "dft", "known_error": "These runs use's own PAW data, which differ from the ground state's."}, "notes": ["The gradients are for atoms at rest. Vzz is the tensor's principal value of largest size. A coupling is the size of eQVzz/h, for the isotope's tabulated quadrupole moment Q (Stone, IAEA, INDC(NDS)-0833, 2021). A site's number counts its element's sites in the structure's order.", "Spin–orbit coupling is left out, which can move the gradients at and beside Au. In our tests it moved some heavy elements' by next to nothing, and Bi's in Bi₂Se₃ by over half."], "caution": "Some of these results are doubtful; see the notes after them.", "values": {"sites": {"Ca1": {"Vzz_1e21_V_per_m2": 0.74, "asymmetry": 0.86, "isotope": "43Ca", "quadrupole_coupling_size_MHz": 0.734, "highest_NQR_line_MHz": 0.145}, "Ca2": {"Vzz_1e21_V_per_m2": 0.86, "asymmetry": 0.3, "isotope": "43Ca", "quadrupole_coupling_size_MHz": 0.851, "highest_NQR_line_MHz": 0.181}, "Ca3": {"Vzz_1e21_V_per_m2": 1.32, "asymmetry": 0.96, "isotope": "43Ca", "quadrupole_coupling_size_MHz": 1.3, "highest_NQR_line_MHz": 0.251}, "Au1": {"Vzz_1e21_V_per_m2": 29.4, "asymmetry": 0.13, "Vzz_axis": "along b", "isotope": "197Au", "quadrupole_coupling_size_MHz": 389, "highest_NQR_line_MHz": 195}, "Au2": {"Vzz_1e21_V_per_m2": -26.3, "asymmetry": 0.21, "Vzz_axis": "along b", "isotope": "197Au", "quadrupole_coupling_size_MHz": 347, "highest_NQR_line_MHz": 175}, "As": {"Vzz_1e21_V_per_m2": -0.77, "asymmetry": 0.54, "isotope": "75As", "quadrupole_coupling_size_MHz": 5.76, "highest_NQR_line_MHz": 3.02}}}, "structure": {"cell": {"a": 10.021, "b": 14.602, "c": 4.968}, "sites": [["Ca", "4i", 0, 0.124, 0], ["Ca", "4i", 0, 0.374, 0], ["Ca", "8q", 0.2488, 0.3747, 0.5], ["Au", "2c", 0.5, 0, 0.5], ["Au", "4g", 0.2497, 0, 0], ["As", "4j", 0, 0.2454, 0.5]], "relaxed_in": "r²SCAN", "starting_structure": "a calculated one from the Alexandria database"}, "ground_state": {"method": "r²SCAN", "program": "dft", "energy_above_hull_meV_per_atom": 77, "magnetic_order": "none"}, "notes_on_the_results": {"notes": ["By Löwdin's projections in the DFT code, Au1's d orbitals hold 9.69 electrons, and dxy + dx²−y² − (dxz + dyz)/2 − dz² is −0.02, with z along the axis of Vzz; Au2's d orbitals hold 9.66 electrons, and dxy + dx²−y² − (dxz + dyz)/2 − dz² is +0.01, with z along the axis of Vzz. These counts move charge from anions to cations, so they compare only between sites with like neighbours, and to about 0.03 electron. A positive imbalance makes Vzz more positive, but uneven p orbitals, which aren't counted, often outweigh it.", "The gradient at Au1 and Au2 is less sure than the known error says. Those of linear gold(I) were 11 to 38% too small, and those of square-planar gold(III) up to 1.9 mm/s off, most of all where the measured one is near zero.", "At Ca1, Ca2, Ca3 and As, a coarser mesh of k-points may change the gradient by up to a quarter, or by 0.04 × 10²¹ V/m² where it is small.", "Where the asymmetry is near 1, Vzz's sign and axis say little."]}, "run_times": {"this_property": ["r²SCAN single point with electric field gradients (13 atoms, 540 k-points): 2.7 min on 4 vCPUs (Intel Xeon).", "r²SCAN single point with electric field gradients on a coarser k-mesh as a check (13 atoms, 250 k-points): 33 s on 4 vCPUs (Intel Xeon).", "r²SCAN single point (13 atoms, 250 k-points): 16 s on 16 vCPUs (AMD EPYC).", "Together these used 17 vCPU-minutes."]}}